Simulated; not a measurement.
{"subject": "Diffusion of one Pt adatom on bare RuAl(110)", "series": ["Adatoms on bare RuAl(110), in which the adatom changes", "Pt adatoms on bare faces of compounds and semiconductors, in which the substrate changes"], "substrate": "The cell has Al₃₂Ru₃₂ and one adatom, in 11.91 × 10.31 Å at 125°, and is 21.8 Å high. The slab was cut from the bulk crystal, with 4 atomic layers. The lowest 2 are held at the bulk's places. Its lattice constants are r²SCAN+rVV10's. In r²SCAN+rVV10 this slab is slightly lower with weak magnetic moments, which may be an artefact of the functional. The clean slab was relaxed in each semilocal method, also from one random shake, which found nothing lower by over 0.02 eV.", "method": {"rev-vdW-DF2": "Plane-wave PAW in the DFT code, with a cutoff of 420 eV (the middle of a smooth one), 3 × 3 k-points centred on Γ, Gaussian smearing of 0.15 eV extrapolated to zero, and a dipole correction. Sites and saddles were run without spin, unless a test of each found a lower magnetic state. Each site and saddle is converged to 0.03 eV/Å on DFT's own forces, and each saddle's DFT curvature along its path is negative or nearly zero, unless a doubt says otherwise. Forces had an SCF tolerance of 1e-6 eV an atom, which is looser than the default. Each energy had the default, and the program's search for lower electronic states. In a magnetic slab that search keeps the order of the slab's moments.", "r²SCAN+rVV10": "Converged in the same way in the same cell, with a cutoff of 570 eV. Its points began at rev-vdW-DF2's, and it had no search of its own for other sites or paths.", "RPBE": "Converged in the same way in the same cell, with a cutoff of 420 eV. Its points began at rev-vdW-DF2's, and it had no search of its own for other sites or paths.", "search": "The learned potential PET-MAD-S v1.6.0 and then PET-OMat-S v1.0.0, corrected to this case's 15 rev-vdW-DF2 points, proposed the structures. From 9 unlike places it found 2 sites and traced 3 paths between sites. Exchange with the surface's atoms isn't covered. Every energy here is DFT's, but which sites a saddle joins, and the stability of each point in other directions, rest on that corrected potential.", "left_out": "The energies have no zero-point or thermal part, and no spin–orbit coupling. The cell is neutral, and the surface has no defects but those named."}, "known_errors": ["Against 87 measured barriers on flat faces, mostly of metals, r²SCAN+rVV10's median error is 26% (0.08 eV), more often too high than too low, which misses our mark of 20%. Between cases that share an adatom or a substrate and differ by over 0.1 eV, it has the right order in 169 of 186 pairs, with a mean error of 47% of the mean difference. The measurements have errors too, and those of different laboratories sometimes differ severalfold. Only 9 of them aren't on metals (Ge(001), Si(001), TiO2(110), graphene), and there the median error is 31% (0.09 eV), or 26% in PBEsol.", "Against 26 measured adsorption energies of metal atoms, nearly all on metals, r²SCAN+rVV10's median error is 26% (0.53 eV; always guessing the measured median gives 15%), and it binds too strongly in 21. That misses our mark of 10%.", "A harder search from other starts, begun on another potential, was made for 19 random cases of this sort (4 slower ones, on the less symmetric faces above all, had not ended, and may do worse). It changed 1 of 18 barriers by over 0.03 eV (+0.12 eV), and 3 more had a value in only one of the searches. Rearranged structures are only met by chance, and it met one over 0.1 eV below the usual search's lowest in 4 of those cases. In one its lowest site was 0.1 eV (3%) lower.", "Thicker or wider slabs of this sort weren't tried with an adatom."], "meanings": "An adsorption energy is from the clean slab and the free atom, and is negative where the atom binds. A barrier for hopping is the highest saddle on the lowest route that was found from the adatom's lowest site to a copy of it, less that site's energy. A structure counts as rearranged, and not as a site, if an atom of the slab has left its place, or if the adatom lies over 2 Å below where it would touch the slab from above (by covalent radii).", "doubts": ["Some of these results are doubtful; see the notes after them."], "energies_eV": {"barrier for hopping, in the easiest direction": {"rev-vdW-DF2": 0.534, "r²SCAN+rVV10": 0.612, "RPBE": 0.519}, "adsorption energy": {"rev-vdW-DF2": -5.709, "r²SCAN+rVV10": -5.842, "RPBE": -4.857}}, "agreement_between_methods": ["The barrier for hopping spans 0.093 eV among these 3 methods, or 17% of their mean size.", "The adsorption energy spans 0.985 eV among these 3 methods, or 18% of their mean size.", "They agree on the sign of each energy that more than one of them gives."], "rates_per_second": {"about": "At 25, 100, 250 and 400 °C, for crossing one copy of that saddle from the site that its barrier counts from, by transition-state theory with no tunnelling or recrossing. Every method takes rev-vdW-DF2's prefactors, which treat the adatom alone, on a held slab, as a quantum harmonic oscillator. The prefactors haven't been checked against measurements, and an error of 0.1 eV in a barrier changes a rate 49-fold at 25 °C and 5.6-fold at 400 °C.", "hopping, in the easiest direction": {"prefactor": "1.9e12, 1.9e12, 1.9e12, 1.9e12 (from vibrations of 2.0, 2.6 and 4.0 THz at the site, and 2.6 and 4.3 THz across the saddle)", "rev-vdW-DF2": "1.8e3, 1.2e5, 1.4e7, 1.9e8", "r²SCAN+rVV10": "8.5e1, 1.0e4, 2.4e6, 4.9e7", "RPBE": "3.2e3, 1.8e5, 1.9e7, 2.5e8", "fastest_over_slowest": "37, 18, 7.9, 5"}}, "routes_in_rev-vdW-DF2": {"barrier for hopping, in the easiest direction": "Routes of this height span the whole plane. On the corrected potential one of them has 2 moves, of 2.1 and 2.1 Å, and advances by (-3.0, 0.0) Å."}, "sites_and_saddles_in_rev-vdW-DF2": {"lowest site": {"nearest_neighbours_A": "2 Al at 2.40, 2 Ru at 2.69", "height_over_the_clean_slab's_outermost_atom_A": 1.75, "most_displaced_atom_of_the_slab": "Al, by 0.15 Å", "adatom's_Bader_charge_e": -1.08, "adatom's_Hirshfeld_moment_muB": 0.0, "change_in_the_work_function_eV": -0.08, "atoms_around_the_adatom_A": "Pt 0.00 0.00 0.00; Al -1.64 0.00 -1.76; Al 1.64 0.00 -1.76; Ru 0.00 2.06 -1.72; Ru 0.00 -2.06 -1.72; Ru 0.00 0.00 -3.85; Ru 3.03 -2.15 -1.79; Ru -3.03 2.15 -1.79; Ru 3.03 2.15 -1.79; Ru -3.03 -2.15 -1.79"}, "saddle of the hop": {"energy_over_the_lowest_site_eV": 0.534, "nearest_neighbours_A": "1 Al at 2.33, 1 Ru at 2.48", "height_over_the_clean_slab's_outermost_atom_A": 1.85, "most_displaced_atom_of_the_slab": "Al, by 0.21 Å", "adatom's_Bader_charge_e": -0.92, "adatom's_Hirshfeld_moment_muB": 0.0, "change_in_the_work_function_eV": -0.01, "adatom's_rough_share_of_the_motion_along_the_path": 0.9, "atoms_around_the_adatom_A": "Pt 0.00 0.00 0.00; Al -0.80 -0.96 -1.97; Ru 0.80 1.38 -1.91; Al 2.15 -0.82 -1.73; Ru -2.13 1.29 -1.79; Ru 0.75 -2.99 -1.88; Al -0.73 3.46 -1.85; Ru 0.76 -0.77 -3.97; Ru -2.26 -2.97 -1.91"}, "other site 1": {"energy_over_the_lowest_site_eV": 0.155, "nearest_neighbours_A": "1 Al at 2.44, 2 Ru at 2.51", "height_over_the_clean_slab's_outermost_atom_A": 1.9, "most_displaced_atom_of_the_slab": "Al, by 0.14 Å", "adatom's_Bader_charge_e": -0.77, "adatom's_Hirshfeld_moment_muB": 0.0, "change_in_the_work_function_eV": -0.07, "atoms_around_the_adatom_A": "Pt 0.00 0.00 0.00; Al 0.00 -1.58 -1.86; Ru 1.52 0.67 -1.88; Ru -1.52 0.67 -1.88; Al 0.00 2.77 -1.88; Al 2.97 -1.49 -1.91; Al -2.97 -1.49 -1.91; Al 0.00 0.65 -4.02"}}, "clean_surface": {"work_function_eV": {"rev-vdW-DF2": 4.91, "r²SCAN+rVV10": 4.83, "RPBE": 4.59}, "top_layer's_d_band_centre_from_the_Fermi_level_eV": {"rev-vdW-DF2": {"Ru": -0.86}}, "largest_Hirshfeld_moment_of_an_atom_muB": {"rev-vdW-DF2": 0.0, "r²SCAN+rVV10": 0.32, "RPBE": 0.0}}, "free_atom": {"moment_muB": {"rev-vdW-DF2": 2.0, "r²SCAN+rVV10": 2.0, "RPBE": 2.0}, "has_fractional_occupations_in": ["rev-vdW-DF2"]}, "notes_on_the_results": {"doubts": ["For the lowest site, the program warned in r²SCAN+rVV10 that a lower magnetic order may exist.", "For the other site 1, the program warned in r²SCAN+rVV10 that it couldn't confirm the electronic state as the lowest.", "The clean slab is magnetic in r²SCAN+rVV10 (up to 0.32 μB on an atom), but not in rev-vdW-DF2 and RPBE. That magnetism may be an error of the functional, which its values then carry."]}, "run_times": ["r²SCAN+rVV10 relaxation of a clean slab (64 atoms): 1,254 s on 16 vCPUs (AMD EPYC).", "rev-vdW-DF2 relaxation of a clean slab, 2 runs (64 atoms): 90 to 283 s each on 16 vCPUs (AMD EPYC).", "search for sites and paths on the learned potential PET-MAD-S v1.6.0 (65 atoms): 141 s on 8 vCPUs (AMD EPYC).", "rev-vdW-DF2 single points that steer the search in the DFT code, 5 runs (65 atoms): 9 to 18 s each on one H100.", "search for sites and paths on the learned potential PET-OMat-S v1.0.0, corrected to the DFT points so far, 3 runs (65 atoms): 65 to 122 s each on 8 vCPUs (Intel Xeon).", "rev-vdW-DF2 points that settle a minimum, and its search for lower states, in the DFT code, 2 runs (65 atoms): 27 to 49 s each on one H100.", "rev-vdW-DF2 points that settle a saddle, and its search for lower states, in the DFT code (65 atoms): 30 s on one H100.", "rev-vdW-DF2 single point of a clean slab, with the search for lower states, in the DFT code (64 atoms): 183 s on 16 vCPUs (AMD EPYC).", "rev-vdW-DF2 states of a free atom in the DFT code (1 atoms): 41 s on 8 vCPUs (AMD EPYC).", "rev-vdW-DF2 single points for the adatom's vibrations in the DFT code, 2 runs (65 atoms): 18 to 19 s each on one H100.", "r²SCAN+rVV10 single point of a clean slab, with the search for lower states, in the DFT code (64 atoms): 693 s on 16 vCPUs (Intel Xeon).", "r²SCAN+rVV10 states of a free atom in the DFT code (1 atoms): 323 s on 8 vCPUs (AMD EPYC).", "r²SCAN+rVV10 points that settle a minimum, and its search for lower states, in the DFT code, 2 runs (65 atoms): 43 to 79 s each on one H100.", "r²SCAN+rVV10 points that settle a saddle, and its search for lower states, in the DFT code (65 atoms): 49 s on one H100.", "RPBE relaxation of a clean slab, 2 runs (64 atoms): 79 to 199 s each on 16 vCPUs (AMD EPYC).", "RPBE single point of a clean slab, with the search for lower states, in the DFT code (64 atoms): 186 s on 16 vCPUs (AMD EPYC).", "RPBE states of a free atom in the DFT code (1 atoms): 24 s on 8 vCPUs (AMD EPYC).", "RPBE points that settle a minimum, and its search for lower states, in the DFT code, 2 runs (65 atoms): 23 to 31 s each on one H100.", "RPBE points that settle a saddle, and its search for lower states, in the DFT code (65 atoms): 40 s on one H100."]}